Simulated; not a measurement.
{"subject": "Diffusion of Ge in place of Si, with one Si vacancy, along the (131) twin boundary of TiSi2 (C54)", "series": ["Vacancies, alone or with a guest, diffusing along the (131) twin boundary of TiSi2 (C54), in which the moving element changes", "Diffusion of Ge in place of Si, with one Si vacancy, along grain boundaries of TiSi2 (C54), in which the boundary changes"], "method": "Plane-wave PAW r²SCAN, at a cutoff of 360 eV, with no spin–orbit coupling, zero-point energy, tunnelling or entropy. The periodic cell has 144 sites and one defect, 8.3 Å from its images. Its size is fixed, as are the atoms at its second boundary, 13.7 Å away. The perfect crystal's cell has 96 sites, and meshes that are about as dense. A learned potential proposed the defect's forms and the hops between them, some of several atoms at once, within about 4.5 Å of the boundary. An optimiser of ours then relaxed on r²SCAN's forces the forms that might be lowest, and the forms and saddles of the lowest routes, aiming at 0.03 eV/Å, on 5 k-points and with a Gaussian smearing of 0.25 eV. Those runs had no spin. It passed by those of the host's hops that the potential, corrected by the case's DFT results, put about 0.3 eV or more under their route's top. Hops in which atoms pass from site to site in a ring round the cell, or that take an antisite about half its width from the rest of the defect, were left out. Each relaxed hop was traced from end to end, in steps that move no atom by more than about 1 Å, so a short one may have no points but its ends and its top. No frequencies were calculated. Each energy is a single point on 27 k-points, with a search for lower electronic states, extrapolated from a smearing of 0.15 eV. There the program solves a few k-points and interpolates to the rest, and the search's trials take a coarser mesh. The other methods are such single points on r²SCAN's deciding structures, on 27 k-points, scaled to their own volume of TiSi2: PBEsol (330 eV, lengths × 0.996) and RPBE (330 eV, lengths × 1.0114). Lengths, charges and moments are r²SCAN's. A route is a chain of hops that carries Ge on without end, at least partly along the named direction, and its migration barrier is its highest point over that defect's lowest form. A guest and its vacancy or extra atom travel together, within about half the cell's width, so routes on which they part are left out. Of the host's atoms only Si was sent from site to site, so forms and routes with antisites weren't sought, though any that turned up count. They could raise or lower the barrier. Each migration barrier counts from the lowest state in its own cell, so where the boundary binds the mover it can have a higher one than the crystal and still carry more.", "known_errors": "In random cases without a gap, a second search, twice as hard and on another potential, changed the easiest direction's value by 0.03 eV on average (2% of the mean value), and by over 0.1 eV in 4 of 32, and the other direction's by 0.02 eV on average (1% of the mean value), and by over 0.1 eV in 3 of 32. In tests, mostly of metals' grain boundaries, a new search in a cell of about twice the area changed the easiest direction's value by 0.15 eV on average (8% of the mean value), and by over 0.1 eV in 7 of 12, and the other direction's by 0.13 eV on average (6% of the mean value), and by over 0.1 eV in 3 of 11. One ordered boundary or interface at 0 K isn't a real one, which is more disordered and has many routes. ", "lab_check": "Too few measurements could be compared to pass or fail our migration barriers in conducting compounds. The mean error of r²SCAN was 1.56 eV for 3 loosely measured activation energies of guests in films of TiN (205% of their size, with all of ours too high). Such measurements disagree widely, and a film may have open gaps between its grains.", "clean_boundary": {"method": "r²SCAN", "crystal": "C54", "disorientation_deg": 66.71, "energy_J_m2": 0.543, "excess_volume_A": -0.03, "work_of_separation_J_m2": 3.09, "roomiest_hole_radius_A": 1.89, "roomiest_hole_radius_in_the_bulk_A": 1.74, "repeat_in_coincidence_cells": 1, "found_by": "A search of 1,175 trials on interatomic potentials, ranked by the learned PET-MAD, varied the grains' slide, the boundary's number of atoms and its repeat, at the crystal's composition. r²SCAN relaxed the lowest candidates, and this is the lowest of those that ended soundly, or the simplest that ties with it."}, "in_the_perfect_crystal": [{"defect": "Ge in place of Si, with one Si vacancy", "searched": {"PET-MAD": {"starts": 48, "forms": 21, "paths": 66}, "r²SCAN": {"forms": 8, "paths": 6}}, "forms": [{"form": "A", "Ge": {"neighbours_A": {"Ti": [2.56, 2.59, 2.7, 2.78, 2.81], "Si": [2.57, 2.67, 2.76, 2.84, 3.12, 3.13, 3.21, 3.24]}, "next_atom_beyond_those_A": 4.17, "Voronoi_volume_A3": 15.9, "from_the_nearest_Si_site_A": 0.05, "Bader_charge_e": -0.67}, "emptiest_Si_site_before_it_was_emptied": {"neighbours_A": {"Si": [2.52, 2.52, 2.67, 2.79, 2.79, 3.19, 3.19, 3.19, 3.19], "Ti": [2.55, 2.55, 2.74, 2.74, 2.78]}, "next_atom_beyond_those_A": 4.18, "Voronoi_volume_A3": 13.9}, "nearest_atom_to_that_site_now_A": 2.47, "Ge_to_that_A": 2.47, "over_the_lowest_form_eV": {"r²SCAN": 0.0}}, {"form": "B", "Ge": {"neighbours_A": {"Si": [2.51, 2.63, 2.79, 2.87, 3.09, 3.2, 3.23, 3.27], "Ti": [2.53, 2.58, 2.72, 2.73, 2.87]}, "next_atom_beyond_those_A": 4.1, "Voronoi_volume_A3": 15.5, "from_the_nearest_Si_site_A": 0.14, "Bader_charge_e": -0.77}, "emptiest_Si_site_before_it_was_emptied": {"neighbours_A": {"Si": [2.52, 2.52, 2.67, 2.79, 2.79, 3.19, 3.19, 3.19, 3.19], "Ti": [2.55, 2.55, 2.74, 2.74, 2.78]}, "next_atom_beyond_those_A": 4.18, "Voronoi_volume_A3": 13.9}, "nearest_atom_to_that_site_now_A": 2.53, "Ge_to_that_A": 2.65, "over_the_lowest_form_eV": {"r²SCAN": 0.03}}, {"form": "C", "Ge": {"neighbours_A": {"Si": [2.52, 2.52, 2.87, 2.88, 3.15, 3.15, 3.26, 3.26], "Ti": [2.59, 2.6, 2.71, 2.71, 2.9]}, "next_atom_beyond_those_A": 4.05, "Voronoi_volume_A3": 15.9, "from_the_nearest_Si_site_A": 0.13, "Bader_charge_e": -0.67}, "emptiest_Si_site_before_it_was_emptied": {"neighbours_A": {"Si": [2.52, 2.52, 2.67, 2.79, 2.79, 3.19, 3.19, 3.19, 3.19], "Ti": [2.55, 2.55, 2.74, 2.74, 2.78]}, "next_atom_beyond_those_A": 4.18, "Voronoi_volume_A3": 13.9}, "nearest_atom_to_that_site_now_A": 2.53, "Ge_to_that_A": 2.55, "over_the_lowest_form_eV": {"r²SCAN": 0.06}}, {"form": "D", "Ge": {"neighbours_A": {"Ti": [2.55, 2.55, 2.75, 2.76, 2.77], "Si": [2.58, 2.58, 2.74, 2.81, 2.81, 3.18, 3.18, 3.21, 3.21]}, "next_atom_beyond_those_A": 4.21, "Voronoi_volume_A3": 14.3, "from_the_nearest_Si_site_A": 0.02, "Bader_charge_e": -0.66}, "emptiest_Si_site_before_it_was_emptied": {"neighbours_A": {"Si": [2.52, 2.52, 2.67, 2.79, 2.79, 3.19, 3.19, 3.19, 3.19], "Ti": [2.55, 2.55, 2.74, 2.74, 2.78]}, "next_atom_beyond_those_A": 4.18, "Voronoi_volume_A3": 13.9}, "nearest_atom_to_that_site_now_A": 2.53, "Ge_to_that_A": 5.49, "over_the_lowest_form_eV": {"r²SCAN": 0.13}}, {"form": "E", "Ge": {"neighbours_A": {"Ti": [2.56, 2.56, 2.74, 2.76, 2.79], "Si": [2.57, 2.57, 2.76, 2.82, 2.83, 3.18, 3.18, 3.18, 3.23]}, "next_atom_beyond_those_A": 4.19, "Voronoi_volume_A3": 14.4, "from_the_nearest_Si_site_A": 0.01, "Bader_charge_e": -0.65}, "emptiest_Si_site_before_it_was_emptied": {"neighbours_A": {"Si": [2.52, 2.52, 2.67, 2.79, 2.79, 3.19, 3.19, 3.19, 3.19], "Ti": [2.55, 2.55, 2.74, 2.74, 2.78]}, "next_atom_beyond_those_A": 4.18, "Voronoi_volume_A3": 13.9}, "nearest_atom_to_that_site_now_A": 2.52, "Ge_to_that_A": 4.76, "over_the_lowest_form_eV": {"r²SCAN": 0.13}}], "main_hops": [{"hop": 1, "between_forms": ["B", "B"], "atoms_that_move_A": [["Ge", 2.51]], "Ge_at_the_top": {"neighbours_A": {"Si": [2.37, 2.38], "Ti": [2.52, 2.53, 2.53, 2.92, 2.94]}, "next_atom_beyond_those_A": 3.59, "Voronoi_volume_A3": 17.3, "Bader_charge_e": -0.93}, "top_over_its_two_ends_eV": {"r²SCAN": [0.33, 0.33]}, "top_over_the_lowest_form_eV": {"r²SCAN": 0.36}}, {"hop": 2, "between_forms": ["B", "one that isn't listed"], "atoms_that_move_A": [["Si", 2.62]], "Si_at_the_top": {"neighbours_A": {"Si": [2.3, 2.44], "Ti": [2.51, 2.52, 2.56, 2.68]}, "next_atom_beyond_those_A": 3.25, "Voronoi_volume_A3": 16.7, "Bader_charge_e": -0.75}, "top_over_the_lowest_form_eV": {"r²SCAN": 0.41}}, {"hop": 3, "between_forms": ["one that isn't listed", "D"], "atoms_that_move_A": [["Si", 2.56]], "Si_at_the_top": {"neighbours_A": {"Ti": [2.47, 2.47], "Si": [2.53, 2.54, 2.59, 2.59]}, "next_atom_beyond_those_A": 3.09, "Voronoi_volume_A3": 16.7, "Bader_charge_e": -0.59}, "top_over_the_lowest_form_eV": {"r²SCAN": 0.43}}, {"hop": 4, "between_forms": ["C", "E"], "atoms_that_move_A": [["Si", 2.61]], "Si_at_the_top": {"neighbours_A": {"Si": [2.3, 2.41], "Ti": [2.5, 2.52, 2.56, 2.7]}, "next_atom_beyond_those_A": 3.18, "Voronoi_volume_A3": 16.7, "Bader_charge_e": -0.76}, "top_over_its_two_ends_eV": {"r²SCAN": [0.38, 0.31]}, "top_over_the_lowest_form_eV": {"r²SCAN": 0.44}}, {"hop": 5, "between_forms": ["D", "E"], "atoms_that_move_A": [["Si", 2.64]], "Si_at_the_top": {"neighbours_A": {"Si": [2.3, 2.39], "Ti": [2.5, 2.52, 2.54, 2.73]}, "next_atom_beyond_those_A": 3.12, "Voronoi_volume_A3": 16.7, "Bader_charge_e": -0.74}, "top_over_its_two_ends_eV": {"r²SCAN": [0.4, 0.4]}, "top_over_the_lowest_form_eV": {"r²SCAN": 0.53}}], "lowest_route_in_any_direction": {"hops_in_a_repeat": 11, "repeat_A": 4.75, "highest_hop": 5, "migration_barrier_eV": {"r²SCAN": 0.53, "PBEsol": 0.63, "RPBE": 0.55}}}], "at_the_boundary": [{"defect": "Ge in place of Si, with one Si vacancy", "searched": {"PET-MAD": {"starts": 292, "forms": 278, "paths": 774}, "r²SCAN": {"forms": 92, "paths": 52, "further_tops_looked_at": 76}}, "forms": [{"form": "A", "Ge": {"height_A": 0.9, "neighbours_A": {"Si": [2.55, 2.71, 2.77, 2.95, 3.04, 3.04], "Ti": [2.55, 2.58, 2.64, 2.86]}, "next_atom_beyond_those_A": 3.29, "Voronoi_volume_A3": 16.7, "from_the_nearest_Si_site_A": 0.22, "Bader_charge_e": -0.57}, "emptiest_Si_site_before_it_was_emptied": {"height_A": 0.45, "neighbours_A": {"Si": [2.45, 2.54, 2.56, 2.61, 2.94, 2.98], "Ti": [2.57, 2.67, 2.69, 2.73]}, "next_atom_beyond_those_A": 3.15, "Voronoi_volume_A3": 14.1}, "nearest_atom_to_that_site_now_A": 2.23, "Ge_to_that_A": 2.23, "over_the_lowest_form_eV": {"r²SCAN": 0.0}}, {"form": "B", "Ge": {"height_A": 3.47, "neighbours_A": {"Si": [2.51, 2.62, 2.76, 2.87, 3.08], "Ti": [2.54, 2.58, 2.71, 2.73, 2.87]}, "next_atom_beyond_those_A": 3.22, "Voronoi_volume_A3": 15.3, "from_the_nearest_Si_site_A": 0.21, "Bader_charge_e": -0.75}, "emptiest_Si_site_before_it_was_emptied": {"height_A": 1.54, "neighbours_A": {"Si": [2.42, 2.61, 2.92, 2.94, 2.96], "Ti": [2.49, 2.51, 2.57, 2.62, 2.69]}, "next_atom_beyond_those_A": 3.13, "Voronoi_volume_A3": 14.0}, "nearest_atom_to_that_site_now_A": 2.12, "Ge_to_that_A": 2.4, "over_the_lowest_form_eV": {"r²SCAN": 0.07}}, {"form": "C", "Ge": {"height_A": 0.81, "neighbours_A": {"Si": [2.47, 2.54, 2.9, 2.95, 3.07, 3.12], "Ti": [2.57, 2.64, 2.66, 2.87]}, "next_atom_beyond_those_A": 3.16, "Voronoi_volume_A3": 16.6, "from_the_nearest_Si_site_A": 0.15, "Bader_charge_e": -0.59}, "emptiest_Si_site_before_it_was_emptied": {"height_A": 0.45, "neighbours_A": {"Si": [2.45, 2.54, 2.56, 2.61, 2.94, 2.98], "Ti": [2.57, 2.67, 2.69, 2.73]}, "next_atom_beyond_those_A": 3.15, "Voronoi_volume_A3": 14.1}, "nearest_atom_to_that_site_now_A": 2.31, "Ge_to_that_A": 2.45, "over_the_lowest_form_eV": {"r²SCAN": 0.08}}, {"form": "D", "Ge": {"height_A": 0.85, "neighbours_A": {"Si": [2.49, 2.55, 2.56, 2.85, 2.93, 3.15, 3.16, 3.24, 3.24], "Ti": [2.56, 2.6, 2.67, 2.87, 3.22]}, "next_atom_beyond_those_A": 3.73, "Voronoi_volume_A3": 14.6, "from_the_nearest_Si_site_A": 0.11, "Bader_charge_e": -0.57}, "emptiest_Si_site_before_it_was_emptied": {"height_A": 1.54, "neighbours_A": {"Si": [2.42, 2.61, 2.92, 2.94, 2.96], "Ti": [2.49, 2.51, 2.57, 2.62, 2.69]}, "next_atom_beyond_those_A": 3.13, "Voronoi_volume_A3": 14.0}, "nearest_atom_to_that_site_now_A": 2.11, "Ge_to_that_A": 4.87, "over_the_lowest_form_eV": {"r²SCAN": 0.18}}, {"form": "E", "Ge": {"height_A": 1.41, "neighbours_A": {"Si": [2.49, 2.51, 2.52, 2.65], "Ti": [2.6, 2.65, 2.67, 2.68]}, "next_atom_beyond_those_A": 3.11, "Voronoi_volume_A3": 14.9, "from_the_nearest_Si_site_A": 0.1, "Bader_charge_e": -0.66}, "emptiest_Si_site_before_it_was_emptied": {"height_A": 1.54, "neighbours_A": {"Si": [2.42, 2.61, 2.92, 2.94, 2.96], "Ti": [2.49, 2.51, 2.57, 2.62, 2.69]}, "next_atom_beyond_those_A": 3.13, "Voronoi_volume_A3": 14.0}, "nearest_atom_to_that_site_now_A": 2.11, "Ge_to_that_A": 2.86, "over_the_lowest_form_eV": {"r²SCAN": 0.23}}, {"form": "F", "Ge": {"height_A": 1.06, "neighbours_A": {"Si": [2.47, 2.63, 2.7, 3.0, 3.07], "Ti": [2.55, 2.57, 2.61, 2.61, 2.85]}, "next_atom_beyond_those_A": 3.22, "Voronoi_volume_A3": 15.1, "from_the_nearest_Si_site_A": 0.22, "Bader_charge_e": -0.82}, "emptiest_Si_site_before_it_was_emptied": {"height_A": 0.92, "neighbours_A": {"Si": [2.45, 2.53, 2.54, 2.76, 2.92], "Ti": [2.51, 2.55, 2.65, 2.81]}, "next_atom_beyond_those_A": 3.17, "Voronoi_volume_A3": 14.2}, "nearest_atom_to_that_site_now_A": 2.31, "Ge_to_that_A": 2.7, "over_the_lowest_form_eV": {"r²SCAN": 0.53}}, {"form": "G", "Ge": {"height_A": 0.4, "neighbours_A": {"Si": [2.47, 2.56, 2.6, 2.67, 2.89], "Ti": [2.58, 2.69, 2.74, 2.75]}, "next_atom_beyond_those_A": 3.2, "Voronoi_volume_A3": 15.0, "from_the_nearest_Si_site_A": 0.11, "Bader_charge_e": -0.63}, "emptiest_Si_site_before_it_was_emptied": {"height_A": 3.66, "neighbours_A": {"Si": [2.51, 2.53, 2.61, 2.64, 2.76], "Ti": [2.55, 2.57, 2.69, 2.77, 2.78]}, "next_atom_beyond_those_A": 3.17, "Voronoi_volume_A3": 13.7}, "nearest_atom_to_that_site_now_A": 1.51, "Ge_to_that_A": 4.71, "host_atoms_well_off_their_sites": 1, "over_the_lowest_form_eV": {"r²SCAN": 0.63}}, {"form": "H", "Ge": {"height_A": 1.46, "neighbours_A": {"Ti": [2.5, 2.55, 2.58, 2.63, 2.79], "Si": [2.54, 2.77, 2.87, 3.01, 3.03, 3.1, 3.13]}, "next_atom_beyond_those_A": 3.58, "Voronoi_volume_A3": 15.2, "from_the_nearest_Si_site_A": 0.21, "Bader_charge_e": -0.79}, "emptiest_Si_site_before_it_was_emptied": {"height_A": 1.42, "neighbours_A": {"Si": [2.44, 2.5, 2.53, 2.58], "Ti": [2.62, 2.63, 2.64, 2.68]}, "next_atom_beyond_those_A": 2.96, "Voronoi_volume_A3": 13.8}, "nearest_atom_to_that_site_now_A": 2.42, "Ge_to_that_A": 2.77, "over_the_lowest_form_eV": {"r²SCAN": 0.76}}, {"form": "I", "Ge": {"height_A": 0.93, "neighbours_A": {"Si": [2.51, 2.54, 2.55, 2.83], "Ti": [2.52, 2.55, 2.72, 2.76]}, "next_atom_beyond_those_A": 3.16, "Voronoi_volume_A3": 15.4, "from_the_nearest_Si_site_A": 0.12, "Bader_charge_e": -0.64}, "emptiest_Si_site_before_it_was_emptied": {"height_A": 1.12, "neighbours_A": {"Si": [2.46, 2.51, 2.55, 2.92, 3.08], "Ti": [2.56, 2.56, 2.6, 2.63, 2.71]}, "next_atom_beyond_those_A": 3.15, "Voronoi_volume_A3": 13.8}, "nearest_atom_to_that_site_now_A": 2.22, "Ge_to_that_A": 2.8, "over_the_lowest_form_eV": {"r²SCAN": 0.9}}, {"form": "J", "Ge": {"height_A": 0.45, "neighbours_A": {"Si": [2.49, 2.58, 2.62, 2.65, 2.98, 2.99, 3.15], "Ti": [2.58, 2.68, 2.69, 2.71]}, "next_atom_beyond_those_A": 3.2, "Voronoi_volume_A3": 14.4, "from_the_nearest_Si_site_A": 0.02, "Bader_charge_e": -0.61}, "emptiest_Si_site_before_it_was_emptied": {"height_A": 4.16, "neighbours_A": {"Si": [2.51, 2.53, 2.77, 2.78, 2.78, 2.92, 3.15, 3.19, 3.21], "Ti": [2.55, 2.55, 2.74, 2.74, 2.83]}, "next_atom_beyond_those_A": 4.18, "Voronoi_volume_A3": 13.9}, "nearest_atom_to_that_site_now_A": 2.44, "Ge_to_that_A": 5.56, "over_the_lowest_form_eV": {"r²SCAN": 1.05}}, {"form": "K", "Ge": {"height_A": 0.91, "neighbours_A": {"Ti": [2.56, 2.56, 2.67, 2.83], "Si": [2.57, 2.58, 2.59, 2.8, 2.96, 3.07, 3.15, 3.16]}, "next_atom_beyond_those_A": 3.29, "Voronoi_volume_A3": 14.7, "from_the_nearest_Si_site_A": 0.1, "Bader_charge_e": -0.56}, "emptiest_Si_site_before_it_was_emptied": {"height_A": 1.75, "neighbours_A": {"Si": [2.44, 2.5, 2.56, 2.76, 2.84], "Ti": [2.55, 2.57, 2.66, 2.7, 2.9]}, "next_atom_beyond_those_A": 3.24, "Voronoi_volume_A3": 13.8}, "nearest_atom_to_that_site_now_A": 2.27, "Ge_to_that_A": 3.63, "over_the_lowest_form_eV": {"r²SCAN": 1.21}}], "main_hops": [{"hop": 1, "between_forms": ["E", "H"], "atoms_that_move_A": [["Ge", 2.67]], "Ge_at_the_top": {"height_A": 1.14, "neighbours_A": {"Si": [2.42, 2.42, 2.52], "Ti": [2.57, 2.58, 2.86, 2.96, 3.02]}, "next_atom_beyond_those_A": 3.41, "Voronoi_volume_A3": 17.0, "Bader_charge_e": -0.64}, "top_over_its_two_ends_eV": {"r²SCAN": [1.03, 0.49]}, "top_over_the_lowest_form_eV": {"r²SCAN": 1.26}}, {"hop": 2, "between_forms": ["H", "one that isn't listed"], "atoms_that_move_A": [["Si", 2.45]], "Si_at_the_top": {"height_A": 0.16, "neighbours_A": {"Si": [2.47, 2.62, 2.76, 2.95, 3.06], "Ti": [2.5, 2.64], "Ge": [2.67]}, "next_atom_beyond_those_A": 3.21, "Voronoi_volume_A3": 17.3, "Bader_charge_e": -0.31}, "top_over_the_lowest_form_eV": {"r²SCAN": 1.39}}, {"hop": 3, "between_forms": ["I", "F"], "atoms_that_move_A": [["Ge", 2.58]], "Ge_at_the_top": {"height_A": 1.1, "neighbours_A": {"Si": [2.33, 2.5, 2.61], "Ti": [2.5, 2.5, 2.68]}, "next_atom_beyond_those_A": 3.21, "Voronoi_volume_A3": 16.8, "Bader_charge_e": -0.64}, "top_over_its_two_ends_eV": {"r²SCAN": [0.49, 0.86]}, "top_over_the_lowest_form_eV": {"r²SCAN": 1.39}}, {"hop": 4, "between_forms": ["one that isn't listed", "one that isn't listed"], "atoms_that_move_A": [["Si", 2.82]], "Si_at_the_top": {"height_A": 1.21, "neighbours_A": {"Si": [2.44, 2.47], "Ge": [2.47], "Ti": [2.51, 2.55, 2.68, 2.71]}, "next_atom_beyond_those_A": 3.28, "Voronoi_volume_A3": 16.0, "Bader_charge_e": -0.57}, "top_over_the_lowest_form_eV": {"r²SCAN": 1.42}}, {"hop": 5, "between_forms": ["one that isn't listed", "one that isn't listed"], "atoms_that_move_A": [["Si", 2.36]], "Si_at_the_top": {"height_A": 1.35, "neighbours_A": {"Si": [2.42, 2.79, 2.83, 3.0], "Ti": [2.44, 2.52, 3.02], "Ge": [2.86]}, "next_atom_beyond_those_A": 3.44, "Voronoi_volume_A3": 17.8, "Bader_charge_e": -0.41}, "top_over_the_lowest_form_eV": {"r²SCAN": 1.45}}, {"hop": 6, "between_forms": ["one that isn't listed", "one that isn't listed"], "atoms_that_move_A": [["Si", 2.59], ["Si", 2.01]], "Si_at_the_top": {"height_A": 2.04, "neighbours_A": {"Si": [2.32, 2.4], "Ti": [2.47, 2.52, 2.55, 2.74]}, "next_atom_beyond_those_A": 3.12, "Voronoi_volume_A3": 16.3, "Bader_charge_e": -0.73}, "top_over_the_lowest_form_eV": {"r²SCAN": 1.48}}, {"hop": 7, "between_forms": ["J", "G"], "atoms_that_move_A": [["Si", 2.41], ["Si", 1.11]], "Si_at_the_top": {"height_A": 3.85, "neighbours_A": {"Ti": [2.44, 2.46], "Si": [2.6, 2.65, 2.66, 2.77, 2.77]}, "next_atom_beyond_those_A": 3.3, "Voronoi_volume_A3": 16.8, "Bader_charge_e": -0.35}, "top_over_its_two_ends_eV": {"r²SCAN": [0.44, 0.85]}, "top_over_the_lowest_form_eV": {"r²SCAN": 1.49}}, {"hop": 8, "between_forms": ["D", "K"], "atoms_that_move_A": [["Si", 2.62], ["Si", 2.01]], "Si_at_the_top": {"height_A": 2.04, "neighbours_A": {"Si": [2.31, 2.38], "Ti": [2.46, 2.51, 2.54, 2.79]}, "next_atom_beyond_those_A": 3.06, "Voronoi_volume_A3": 16.2, "Bader_charge_e": -0.69}, "top_over_its_two_ends_eV": {"r²SCAN": [1.34, 0.31]}, "top_over_the_lowest_form_eV": {"r²SCAN": 1.52}}, {"hop": 9, "between_forms": ["one that isn't listed", "one that isn't listed"], "atoms_that_move_A": [["Si", 2.62]], "Si_at_the_top": {"height_A": 0.31, "neighbours_A": {"Ti": [2.49, 2.52, 3.01], "Si": [2.56, 2.64, 2.73, 2.75, 2.97], "Ge": [3.07]}, "next_atom_beyond_those_A": 3.18, "Voronoi_volume_A3": 17.0, "Bader_charge_e": -0.4}, "top_over_the_lowest_form_eV": {"r²SCAN": 1.54}}], "lowest_route_along_[10-1]": {"hops_in_a_repeat": 15, "repeat_A": {"[10-1]": 4.88, "normal to [10-1]": 0.0}, "highest_hop": 7, "migration_barrier_eV": {"r²SCAN": 1.49, "PBEsol": 1.52, "RPBE": 1.38}}, "lowest_route_along_the_normal_to_[10-1]": {"hops_in_a_repeat": 28, "repeat_A": {"[10-1]": 1.38, "normal to [10-1]": 7.48}, "highest_hop": 9, "migration_barrier_eV": {"r²SCAN": 1.54, "PBEsol": 1.52, "RPBE": 1.38}}}], "result": {"in the perfect crystal": {"migration_barrier_eV": {"r²SCAN": 0.53, "PBEsol": 0.63, "RPBE": 0.55}}, "along [10-1]": {"migration_barrier_eV": {"r²SCAN": 1.49, "PBEsol": 1.52, "RPBE": 1.38}}, "along the normal to [10-1]": {"migration_barrier_eV": {"r²SCAN": 1.54, "PBEsol": 1.52, "RPBE": 1.38}}, "segregation_energy_eV_negative_if_bound": {"r²SCAN": -1.33, "PBEsol": -1.32, "RPBE": -1.17}, "easiest_top_over_the_lowest_state_in_the_perfect_crystal_eV": {"r²SCAN": 0.16, "PBEsol": 0.2, "RPBE": 0.21}, "easiest_direction_less_the_perfect_crystal_eV": {"r²SCAN": 0.96, "PBEsol": 0.9, "RPBE": 0.83}, "agreement": "The methods agree on the sign. In r²SCAN, PBEsol and RPBE the migration barrier is higher along the boundary. They span 0.13 eV, or 14% of the largest.", "with_the_segregation_energy_counted": {"about": "That difference plus the segregation energy is the change in the activation energy of the flux that this defect carries, while it's dilute and in equilibrium with the perfect crystal. A strongly bound one soon fills its sites, and then gains less. Another defect may carry more.", "easiest_direction_less_the_perfect_crystal_eV": {"r²SCAN": -0.37, "PBEsol": -0.43, "RPBE": -0.34}, "agreement": "The methods agree on the sign. In r²SCAN, PBEsol and RPBE that flux has a lower activation energy along the boundary. They span 0.09 eV, or 21% of the largest."}, "log10_rates": {"about": "The common logarithm of (kT/h) exp(−E/kT), per second, with that migration barrier as E. The prefactor is assumed, and entropies and correlation are left out, so it may be off by a few powers of ten. It's for a defect that is already there.", "at_100_C": {"easiest direction": {"r²SCAN": -7.2, "PBEsol": -7.6, "RPBE": -5.7, "spread": 1.9}, "perfect crystal": {"r²SCAN": 5.7, "PBEsol": 4.4, "RPBE": 5.5, "spread": 1.3}}, "at_400_C": {"easiest direction": {"r²SCAN": 2.0, "PBEsol": 1.8, "RPBE": 2.8, "spread": 1.0}, "perfect crystal": {"r²SCAN": 9.2, "PBEsol": 8.4, "RPBE": 9.0, "spread": 0.8}}}}, "structures": {"of": "Ge in place of Si, with one Si vacancy, at the boundary, relaxed in r²SCAN", "cell_A": [[6.2638, 7.4844, 0.0], [-3.5063, 7.4844, 0.0], [0.0, 0.0, 27.4326]], "boundary_at_z_A": 13.72, "symbols": "Ti Ti Ti Ti Ti Ti Ti Ti Si Si Si Si Si Si Si Si Si Si Si Si Si Si Si Si Ti Ti Ti Ti Ti Ti Ti Ti Ti Ti Ti Ti Ti Ti Ti Ti Ti Ti Ti Ti Ti Ti Ti Ti Ti Ti Ti Ti Ti Ti Ti Ti Ti Ti Ti Ti Ti Ti Ti Ti Si Si Si Si Si Si Si Si Si Si Si Si Si Si Si Si Si Si Si Si Si Si Si Si Si Si Si Si Si Si Si Si Si Si Si Si Si Si Si Si Si Si Si Si Si Si Si Si Si Si Si Si Si Si Si Si Si Si Si Si Si Si Si Si Si Si Si Si Si Si Si Si Si Si Si Si Si Si Ge", "lowest_form_A": [[1.4, 2.96, 0.41], [2.74, 5.87, 0.96], [4.99, 6.91, 25.63], [3.79, 4.06, 26.09], [2.78, 10.45, 0.41], [4.12, 13.36, 0.96], [6.37, 14.4, 25.63], [5.17, 11.55, 26.09], [5.22, 5.35, 0.4], [2.6, 0.58, 0.45], [0.2, 0.77, 0.92], [3.83, 3.39, 1.12], [1.33, 4.38, 25.55], [2.51, 1.89, 25.68], [2.54, 6.44, 25.9], [4.92, 1.69, 26.01], [6.6, 12.84, 0.4], [3.98, 8.06, 0.45], [1.58, 8.26, 0.92], [5.21, 10.88, 1.12], [2.71, 11.86, 25.55], [3.89, 9.37, 25.68], [3.92, 13.92, 25.9], [6.3, 9.17, 26.01], [5.13, 6.96, 2.62], [5.03, 2.37, 3.24], [2.6, 3.5, 4.99], [3.86, 6.37, 5.55], [0.05, 0.01, 7.27], [1.32, 2.87, 7.83], [3.76, 4.01, 9.54], [5.04, 6.87, 10.15], [1.26, 0.54, 11.92], [2.48, 3.41, 12.38], [4.89, 4.42, 14.1], [3.52, 1.63, 14.67], [1.13, 0.54, 16.32], [1.26, 5.17, 16.88], [3.67, 4.0, 18.68], [2.4, 1.12, 19.25], [6.21, 7.48, 20.98], [4.95, 4.6, 21.55], [2.5, 3.47, 23.24], [1.23, 0.61, 23.86], [6.51, 14.45, 2.62], [6.41, 9.85, 3.24], [3.97, 10.99, 4.99], [5.24, 13.85, 5.54], [1.43, 7.49, 7.27], [2.7, 10.36, 7.84], [5.14, 11.49, 9.54], [6.42, 14.34, 10.16], [2.61, 8.01, 11.96], [3.85, 10.89, 12.39], [6.24, 12.0, 14.14], [4.92, 9.14, 14.7], [2.5, 8.02, 16.37], [2.62, 12.6, 16.96], [5.05, 11.47, 18.71], [3.78, 8.61, 19.25], [7.59, 14.96, 20.97], [6.33, 12.09, 21.54], [3.88, 10.95, 23.24], [2.6, 8.09, 23.86], [2.58, 1.94, 2.67], [1.45, 4.49, 2.73], [3.88, 4.82, 3.24], [2.68, 7.36, 3.3], [1.42, 5.98, 4.97], [3.77, 1.02, 5.02], [1.32, 1.35, 5.51], [5.04, 3.89, 5.57], [3.76, 2.48, 7.22], [2.6, 5.02, 7.3], [5.04, 5.36, 7.81], [2.49, 0.4, 7.87], [2.59, 6.48, 9.54], [4.92, 1.51, 9.58], [2.46, 1.88, 10.07], [1.32, 4.39, 10.13], [4.94, 3.04, 11.83], [3.77, 5.52, 11.87], [3.69, 1.01, 12.18], [1.38, 5.78, 12.34], [1.06, 2.15, 14.13], [2.46, 4.12, 14.81], [3.72, 5.59, 16.32], [4.82, 3.0, 16.44], [2.38, 2.68, 16.92], [3.57, 0.16, 17.0], [4.84, 1.52, 18.68], [2.5, 6.48, 18.7], [4.95, 6.14, 19.22], [1.24, 3.61, 19.26], [2.51, 5.0, 20.92], [3.67, 2.46, 21.01], [1.23, 2.12, 21.51], [3.77, 7.08, 21.58], [3.66, 0.99, 23.24], [1.35, 5.95, 23.27], [3.8, 5.6, 23.77], [4.94, 3.08, 23.84], [3.96, 9.42, 2.67], [2.83, 11.98, 2.73], [5.26, 12.31, 3.23], [4.06, 14.84, 3.3], [2.8, 13.46, 4.97], [5.15, 8.51, 5.01], [2.7, 8.84, 5.51], [6.42, 11.37, 5.58], [5.14, 9.96, 7.22], [3.98, 12.5, 7.3], [6.41, 12.84, 7.81], [3.87, 7.89, 7.88], [3.98, 13.97, 9.54], [6.29, 9.01, 9.57], [3.84, 9.35, 10.1], [2.7, 11.87, 10.13], [6.3, 10.53, 11.87], [5.14, 13.06, 11.98], [5.08, 8.46, 12.24], [2.7, 13.25, 12.29], [2.47, 9.55, 14.17], [5.06, 14.38, 14.18], [7.46, 14.25, 14.56], [3.82, 11.58, 14.85], [5.06, 13.06, 16.36], [6.2, 10.5, 16.46], [3.76, 10.15, 16.96], [4.94, 7.63, 17.01], [6.23, 9.0, 18.68], [3.88, 13.95, 18.72], [6.32, 13.62, 19.21], [2.6, 11.09, 19.29], [3.88, 12.49, 20.93], [5.05, 9.95, 21.01], [2.61, 9.6, 21.51], [5.15, 14.57, 21.57], [5.04, 8.47, 23.24], [2.73, 13.44, 23.27], [5.18, 13.08, 23.77], [6.32, 10.56, 23.83], [5.84, 6.73, 14.62]], "top_of_the_easiest_route_A": [[1.4, 2.96, 0.41], [2.74, 5.87, 0.96], [4.99, 6.91, 25.63], [3.79, 4.06, 26.09], [2.78, 10.45, 0.41], [4.12, 13.36, 0.96], [6.37, 14.4, 25.63], [5.17, 11.55, 26.09], [5.22, 5.35, 0.4], [2.6, 0.58, 0.45], [0.2, 0.77, 0.92], [3.83, 3.39, 1.12], [1.33, 4.38, 25.55], [2.51, 1.89, 25.68], [2.54, 6.44, 25.9], [4.92, 1.69, 26.01], [6.6, 12.84, 0.4], [3.98, 8.06, 0.45], [1.58, 8.26, 0.92], [5.21, 10.88, 1.12], [2.71, 11.86, 25.55], [3.89, 9.37, 25.68], [3.92, 13.92, 25.9], [6.3, 9.17, 26.01], [5.13, 6.97, 2.62], [5.03, 2.37, 3.23], [2.58, 3.5, 5.0], [3.84, 6.38, 5.55], [0.04, 0.01, 7.29], [1.31, 2.89, 7.85], [3.73, 4.01, 9.55], [5.02, 6.78, 10.09], [1.14, 0.57, 12.03], [2.48, 3.43, 12.37], [4.89, 4.52, 14.14], [3.59, 1.65, 14.62], [1.16, 0.53, 16.35], [1.26, 5.14, 16.94], [3.68, 3.98, 18.71], [2.42, 1.12, 19.24], [6.22, 7.47, 20.98], [4.96, 4.6, 21.54], [2.51, 3.46, 23.24], [1.23, 0.6, 23.86], [6.51, 14.46, 2.63], [6.4, 9.85, 3.24], [3.97, 11.0, 4.99], [5.24, 13.86, 5.55], [1.42, 7.49, 7.26], [2.7, 10.41, 7.77], [5.11, 11.41, 9.57], [6.4, 14.36, 10.15], [2.59, 8.02, 12.05], [3.81, 10.97, 12.4], [6.25, 12.03, 14.16], [4.98, 9.17, 14.53], [2.52, 8.02, 16.37], [2.64, 12.63, 16.93], [5.06, 11.47, 18.7], [3.8, 8.61, 19.24], [7.6, 14.95, 20.98], [6.34, 12.09, 21.54], [3.89, 10.95, 23.24], [2.61, 8.09, 23.86], [2.57, 1.94, 2.67], [1.44, 4.5, 2.73], [3.87, 4.82, 3.23], [2.68, 7.36, 3.3], [1.41, 5.98, 4.96], [3.76, 1.03, 5.02], [1.32, 1.36, 5.52], [5.02, 3.9, 5.56], [3.77, 2.47, 7.27], [2.57, 5.03, 7.3], [5.02, 5.34, 7.78], [2.52, 0.43, 7.93], [2.56, 6.53, 9.55], [3.64, 1.02, 12.1], [2.4, 1.83, 10.1], [1.28, 4.39, 10.14], [4.91, 3.04, 11.91], [3.73, 5.58, 11.93], [1.31, 5.77, 12.28], [1.12, 2.16, 14.17], [6.15, 6.81, 14.48], [2.46, 4.13, 14.83], [3.71, 5.56, 16.4], [4.84, 3.01, 16.45], [2.4, 2.67, 16.94], [3.6, 0.15, 17.0], [4.86, 1.51, 18.68], [2.51, 6.47, 18.72], [4.95, 6.13, 19.21], [1.24, 3.59, 19.28], [2.51, 5.0, 20.93], [3.68, 2.46, 21.01], [1.24, 2.12, 21.51], [3.78, 7.08, 21.57], [3.67, 0.98, 23.24], [1.36, 5.95, 23.27], [3.81, 5.59, 23.77], [4.95, 3.08, 23.83], [3.96, 9.43, 2.67], [2.82, 11.98, 2.73], [5.26, 12.31, 3.23], [4.06, 14.85, 3.3], [2.79, 13.47, 4.97], [5.15, 8.51, 5.01], [2.7, 8.85, 5.5], [6.41, 11.38, 5.58], [5.14, 9.98, 7.24], [3.97, 12.52, 7.3], [6.39, 12.84, 7.83], [3.86, 7.95, 7.9], [3.98, 13.94, 9.54], [6.34, 8.93, 9.53], [2.69, 9.16, 9.87], [2.68, 11.8, 10.11], [6.31, 10.63, 11.99], [5.11, 13.12, 11.98], [4.92, 8.86, 11.49], [2.66, 13.27, 12.25], [2.49, 9.65, 14.18], [5.1, 14.42, 14.19], [7.47, 14.25, 14.59], [3.83, 11.65, 14.84], [5.09, 13.05, 16.4], [6.21, 10.48, 16.43], [3.78, 10.15, 16.92], [4.98, 7.64, 16.96], [6.24, 8.99, 18.66], [3.88, 13.95, 18.72], [6.33, 13.61, 19.22], [2.62, 11.08, 19.27], [3.89, 12.48, 20.92], [5.06, 9.94, 21.0], [2.62, 9.6, 21.5], [5.16, 14.56, 21.58], [5.05, 8.47, 23.24], [2.73, 13.44, 23.27], [5.19, 13.08, 23.77], [6.32, 10.56, 23.83], [3.73, 6.94, 14.16]]}, "run_times": ["search for forms and paths on the learned potential PET-MAD, 2 runs (143 atoms): 34 to 2,509 s each on 16 vCPUs (AMD EPYC, AMD EPYC 9755).", "r²SCAN relaxations of forms, paths and saddles in the DFT code, 39 runs (143 atoms): 19 to 274 s each on one H100.", "force constants on the learned potential PET-MAD, from which DFT's optimiser starts, 33 runs (143 atoms): 37 to 308 s each on 8 vCPUs (AMD EPYC, AMD EPYC 9755, Intel Xeon).", "search for forms and paths on the learned potential PET-MAD, 21 runs (95 to 143 atoms): 2 to 856 s each on 8 vCPUs (AMD EPYC, AMD EPYC 9755, Intel Xeon).", "r²SCAN single point, with a search for lower electronic states, in the DFT code, 20 runs (143 atoms): 27 to 55 s each on one H100.", "PBEsol stresses of the perfect crystal, for its lattice, in the DFT code (6 atoms): 76 s on 16 vCPUs (AMD EPYC).", "PBEsol single point, with a search for lower electronic states, in the DFT code, 5 runs (143 atoms): 18 to 26 s each on one H100.", "RPBE stresses of the perfect crystal, for its lattice, in the DFT code (6 atoms): 59 s on 16 vCPUs (AMD EPYC).", "RPBE single point, with a search for lower electronic states, in the DFT code, 5 runs (143 atoms): 17 to 22 s each on one H100.", "r²SCAN single point, with a search for lower electronic states, in the DFT code (144 atoms): 28 s on one H200.", "PBEsol single point, with a search for lower electronic states, in the DFT code (144 atoms): 19 s on one H200.", "RPBE single point, with a search for lower electronic states, in the DFT code (144 atoms): 22 s on one H200.", "r²SCAN relaxations of forms, paths and saddles in the DFT code, 8 runs (95 atoms): 200 to 841 s each on 8 vCPUs (AMD EPYC 9755).", "r²SCAN single point, with a search for lower electronic states, in the DFT code, 11 runs (95 to 96 atoms): 278 to 570 s each on 8 vCPUs (AMD EPYC, AMD EPYC 9755).", "PBEsol single point, with a search for lower electronic states, in the DFT code, 4 runs (95 to 96 atoms): 115 to 249 s each on 8 vCPUs (AMD EPYC, AMD EPYC 9755).", "RPBE single point, with a search for lower electronic states, in the DFT code, 4 runs (95 to 96 atoms): 99 to 169 s each on 8 vCPUs (AMD EPYC, AMD EPYC 9755)."]}